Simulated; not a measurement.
{"formula": "Tl3V2F7", "space_group": "I4/mmm", "property": "magnetic ground state among collinear orders", "method": {"name": "r²SCAN+U (U = 1 eV on V)", "program": "dft", "known_error": "On oxides and halides with a U in our tests, it told rightly whether a magnet has a net moment or is an antiferromagnet in 158 of 184, missed measured ordered moments by 0.3 μB on average, and gave an order to 10 of 11 that really have none. Its competing phases and elements may have used any of our builds. Put on one zero, their energies agreed within 0.13 meV per atom in nine of ten, but about one magnetic run in fifty ended in another state."}, "notes": ["The moments are spins alone, and a site's is that within a sphere whose radius is about 0.4 of its atom's shortest bond.", "The values with spin–orbit coupling rest on a further run, with no atom moved and the spins started along c. All the others leave it out.", "In our tests on five chlorides and bromides, the gap in r²SCAN with a U was up to 1.5 eV too narrow. We have tested no fluoride, whose gap may be several eV too narrow.", "With spin–orbit coupling a gap in r²SCAN+U is usually too narrow, so it needn't be nearer the real one than the gap without."], "caution": "Some of these results are doubtful; see the notes after them.", "values": {"magnetic_order": "antiferromagnetic", "kind_of_order_is_decided_in_this_method": true, "net_moment_μB_per_formula_unit": 0.0, "site_moments_μB": {"V": [2.25, -2.25]}, "with_spin_orbit": {"sizes_of_spin_moments_μB": {"V": 2.25}}, "without_it_on_the_same_k_points": {"sizes_of_spin_moments_μB": {"V": 2.25}}, "list_of_orders": [{"order": "the ground state's order (spins opposed in all of the V–V pairs at 4.17 Å, all at 4.22 Å and half at 7.54 Å)", "energy_meV_per_magnetic_atom": -24}, {"order": "spins opposed in all of the V–V pairs at 4.17 Å, none at 4.22 Å and half at 7.54 Å", "energy_meV_per_magnetic_atom": -19.1}, {"order": "spins opposed in half of the V–V pairs at 4.17 Å, all at 4.22 Å and half at 7.54 Å", "energy_meV_per_magnetic_atom": -13.9}, {"order": "spins opposed in half of the V–V pairs at 4.17 Å, none at 4.22 Å and half at 7.54 Å", "energy_meV_per_magnetic_atom": -9.5}, {"order": "parallel spins", "energy_meV_per_magnetic_atom": 0}]}, "structure": {"cell": {"a": 4.167, "c": 22.324}, "sites": [["Tl", "2a", 0, 0, 0], ["Tl", "4e", 0, 0, 0.1875], ["V", "4e", 0, 0, 0.4055], ["F", "2b", 0, 0, 0.5], ["F", "4e", 0, 0, 0.313], ["F", "8g", 0, 0.5, 0.095]], "relaxed_in": "r²SCAN+U (U = 1 eV on V)", "starting_structure": "a calculated one from the Alexandria database"}, "ground_state": {"method": "r²SCAN+U", "program": "dft", "energy_above_hull_meV_per_atom": 18}, "notes_on_the_results": {"notes": ["By their coarse meshes of k-points, the list's energies can be several meV off.", "Spins are opposed in all of the V–V pairs at 4.17 Å and in all at 4.22 Å. The pairs that F bridges at over 140° are V–F–V at 4.17 Å (179°) and 4.22 Å (180°), all opposed.", "This is the lowest state found from nine collinear starts. The list's distances and energies, per V, are from rougher runs with fewer k-points, on the structure relaxed from parallel spins. With the two compared states relaxed and with the full k-points, this state lies 24 meV per V below parallel spins. The list leaves out further states, from −4.3 up."]}}